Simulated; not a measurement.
{"formula": "Cs6PbS4", "space_group": "P6_3mc", "property": "relaxed structure and formation energy", "method": {"name": "r²SCAN+rVV10", "program": "our DFT code"}, "notes": ["A learned potential took the relaxation's first steps, and DFT finished it. No distortion of lower symmetry was looked for, except any that an order of spins or orbitals brings, so the crystal may be unstable against one.", "The values with spin–orbit coupling rest on a further run, with no atom moved. All the others leave it out. In our tests on six compounds, our DFT code and VASP differed by 0.01 eV per atom on average in the coupling's effect on the formation energy.", "The hull is built from a list of measured and predicted phases of these elements, in the same method. Most of those were relaxed by a learned potential and then loosely by DFT, which in a few left the potential's cell as it was.", "Without spin–orbit coupling, which lowers free atoms of Tl, Pb, Bi and Po, the cohesive energy is too high.", "A label such as Cs1 counts that element's sites, in the structure's order.", "The formation energy is relative to bcc Cs, fcc Pb and orthorhombic S₈.", "Our list of phases has no other structure of this formula, so none was compared."], "caution": "Some of these results are doubtful; see the notes after them.", "values": {"formation_energy_eV_per_atom": -1.214, "energy_above_hull_meV_per_atom": 0, "cohesive_energy_eV_per_atom": 3.04, "band_gap_eV": 1.94, "gap_is_direct": false, "least_direct_gap_eV": 1.95, "density_g_per_cm3": 4.35, "volume_Å3_per_atom": 39.35, "magnetic_order": "none", "formation_energy_with_spin_orbit_eV_per_atom": -1.198, "band_gap_with_spin_orbit_eV": 1.87, "least_direct_gap_with_spin_orbit_eV": 1.88, "dimensions_of_bonding": 3, "is_polar": true, "nearest_neighbours_Å": {"Pb–S": 2.74, "Cs–S": 3.41}, "neighbours": {"Cs1": "4 S (2 at 3.41, 1 at 3.43 and 1 at 3.61 Å) [CsS₄, with angles of 79, 105, 107 and 139°]", "Cs2": "6 S at 3.52 to 4.14 Å, 2 Pb at 3.90 and 4.01 Å and 6 Cs (2 at 4.00, 2 at 4.05 and 2 at 4.11 Å) [CsS₆ octahedron, uneven bonds, angles 68 to 100°]", "Pb": "4 S (1 at 2.74 and 3 at 2.89 Å) [PbS₄ tetrahedron, angles 105 to 113°]", "S1": "1 Pb at 2.74 Å and 9 Cs (3 at 3.53, 3 at 3.61 and 3 at 4.14 Å)", "S2": "1 Pb at 2.89 Å and 7 Cs at 3.41 to 3.82 Å"}, "lowest_mixture_of_other_formulas": [{"formula": "Cs6Pb2S5", "space_group": "P-1", "share_of_atoms": 0.591, "formation_energy_eV_per_atom": -1.154, "structure_is_by_analogy": true}, {"formula": "Cs2S", "space_group": "Pnma", "share_of_atoms": 0.409, "formation_energy_eV_per_atom": -1.279, "structure_is_from": "the Materials Project"}], "energy_above_that_mixture_meV_per_atom": -9}, "structure": {"cell": {"a": 11.214, "c": 7.949}, "sites": [["Cs", "6c", 0.1477, 0.8523, 0], ["Cs", "6c", 0.4731, 0.5269, 0.3039], ["Pb", "2b", "1/3", "2/3", 0.6754], ["S", "2b", "1/3", "2/3", 0.0205], ["S", "6c", 0.1898, 0.8102, 0.5804]], "relaxed_in": "r²SCAN+rVV10", "before_relaxation": {"source": "a guess, made by putting other elements into another crystal's structure, and relaxing or resizing it with learned potentials", "space_group": "P6_3mc", "cell": {"a": 11.131, "c": 8.365}, "sites": [["Cs", "6c", 0.1468, 0.8532, 0], ["Cs", "6c", 0.4703, 0.5297, 0.3219], ["Pb", "2b", "1/3", "2/3", 0.7041], ["S", "2b", "1/3", "2/3", 0.0431], ["S", "6c", 0.1918, 0.8082, 0.5981]]}}, "notes_on_the_results": {"notes": ["No moments survive from a start with parallel spins.", "The band gap is indirect, from H to K. The least direct gap lies at K.", "Spin–orbit coupling narrows the gap in r²SCAN+rVV10 little, if at all. In our tests on such compounds of Pb, Bi or Po, that gap was typically 20 to 30% narrower than HSE06's, which may itself be too wide."], "on_the_method": {"known_error": "On compounds with a large volume per atom in our tests, it missed measured formation enthalpies by 0.06 eV per atom and volumes by 1.7% on average. Its competing phases and elements may have used any of our builds. Put on one zero, their energies agreed within 0.13 meV per atom in nine of ten, but about one magnetic run in fifty ended in another state."}}, "run_times": {"relaxation_and_ground_state": ["The learned potential PET-MAD, first guess at the structure, which DFT may not use (22 atoms): 14 s on 4 vCPUs (AMD EPYC).", "Our DFT code, r²SCAN+rVV10 single point, 2 runs (22 atoms, 12 k-points): 24 s and 44 s (spin-polarised) on 4 vCPUs (Intel Xeon).", "Our DFT code, r²SCAN+rVV10 relaxation, 2 runs (22 atoms): 9 s (80 k-points, 2 steps) and 27 s (12 k-points, 7 steps) on 16 vCPUs.", "Our DFT code, r²SCAN+rVV10 single point with band energies, 3 runs (22 atoms, 12 k-points): from 6 s (bands at 8 k-points) to 11 s (bands at 18 k-points) on 16 vCPUs (AMD EPYC), summing to 26 s.", "Our DFT code, r²SCAN+rVV10+SOC single point with band energies (22 atoms, 12 k-points, bands at 11 k-points): 21 s on 16 vCPUs (AMD EPYC).", "Together these used 28 vCPU-minutes."]}}